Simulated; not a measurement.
{"formula": "Fe5B6", "space_group": "Cmmm", "property": "magnetic moments under pressure", "method": {"name": "r²SCAN, from cells of slightly less and more volume with the shape and atoms relaxed, at 0 K", "program": "dft", "known_error": "In our tests of r²SCAN on three strongly magnetic metals, the net moment's fall with pressure was within 12% of the measured one in two of them, but three times too small in YFe₂, and in 29 crystals whose d ln m/d ln V was 1 or more, another meta-GGA found no magnetic order in half, and typically differed by a factor of two in the rest."}, "notes": ["The remaining notes are on the crystal's structure and ground state.", "r²SCAN puts the magnetic metals Cr, Fe and Co too low in energy beside many of their compounds, so one that has been made can seem unstable, most of all where that element is among its competing phases.", "r²SCAN can give a metal moments that are too large, or that the real one lacks, and can choose the wrong order."], "values": {"log_moment_slope_with_log_volume": 2.0, "hydrostatic_bulk_modulus_GPa": 238}, "structure": {"cell": {"a": 2.931, "b": 20.336, "c": 2.904}, "sites": [["Fe", "2a", 0, 0, 0], ["Fe", "4i", 0, 0.3828, 0], ["Fe", "4j", 0, 0.1964, 0.5], ["B", "4i", 0, 0.275, 0], ["B", "4j", 0, 0.0898, 0.5], ["B", "4j", 0, 0.4579, 0.5]], "relaxed_in": "r²SCAN", "starting_structure": "a calculated one from the Alexandria database"}, "ground_state": {"method": "r²SCAN", "program": "dft", "energy_above_hull_meV_per_atom": 54, "magnetic_order": "ferromagnetic"}, "notes_on_the_results": {"notes": ["With 2% less and more volume (steps of 0.02 in ln V), and the shape and atoms relaxed, in the same magnetic order, the pressure changes by +5.27 and −4.24 GPa, which is a bulk modulus of 238 GPa. Each 1% of volume changes a by 0.30%, b by 0.25% and c by 0.46%.", "The integral of the spin density's size, which is 0.93 μB per atom, changes by −3.15% when squeezed and by +4.84% when stretched, so d ln m/d ln V is 2.00. The net moment changes by −0.252 and +0.414 μB per formula unit."]}, "run_times": {"this_property": ["r²SCAN relaxation in a fixed cell, 6 runs (11 atoms, 1,008 k-points, spin-polarised): from 19 s to 1.7 min (both of those: 3 steps) on 16 vCPUs (AMD EPYC), summing to 3.9 min."]}}